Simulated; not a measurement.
{"formula": "KHfS2F", "space_group": "P2_1/m", "property": "refractive index and optical absorption", "method": {"name": "r²SCAN by independent particles, moved to HSE06's gap, without excitons, local fields, phonons or spin–orbit coupling", "program": "dft", "known_error": "In our tests on 54 crystals with direct gaps over 1.2 eV, it missed the refractive index measured below the gap by 3% on average, while Abbe numbers were about a quarter too high, and absorption near the edge was often only half the measured."}, "notes": ["The onsets share the error of HSE06's gap. In our tests on 150 semiconductors to which it gave 1 to 4 eV, HSE06 missed the measured gap by 0.3 eV on average, and was up to about 1 eV too narrow in ionic ones.", "The remaining notes are on the crystal's structure and ground state.", "The gap in r²SCAN is typically 20 to 30% too narrow, by our tests."], "structure": {"cell": {"a": 7.565, "b": 3.702, "c": 8.61, "beta": 107.87}, "sites": [["K", "2e", 0.203, 0.25, 0.3039], ["Hf", "2e", 0.3259, 0.25, 0.8231], ["S", "2e", 0.657, 0.25, 0.3662], ["S", "2e", 0.6822, 0.25, 0.9657], ["F", "2e", 0.0506, 0.25, 0.7591]], "relaxed_in": "r²SCAN", "starting_structure": "a guess, made by putting other elements into another crystal's structure, and relaxing or resizing it with learned potentials"}, "values": {"refractive_index_at_long_wavelengths": 2.13, "electronic_permittivity": 4.55, "refractive_index_at_589_nm": 2.26, "refractive_index_at_589_nm_by_polarisation": {"nearly perpendicular to the bc plane": 1.98, "at 7° from c": 2.22, "along b": 2.55}, "birefringence_at_long_wavelengths": 0.413, "birefringence_at_589_nm": 0.565, "abbe_number": null, "onset_of_direct_absorption_at_1_per_μm_eV": 3.1, "onset_above_band_gap_eV": 0.36, "onset_of_direct_absorption_at_10_per_μm_eV": 3.19, "direct_absorption_at_589_nm_per_μm": 0, "efficiency_of_an_ideal_solar_cell_0.5_μm_thick_by_direct_absorption_percent": 3.6}, "ground_state": {"method": "r²SCAN", "program": "dft", "energy_above_hull_meV_per_atom": 0, "magnetic_order": "none"}, "notes_on_the_results": {"notes": ["Every transition is moved up by 0.55 eV, which makes the least direct gap 2.75 eV, as in HSE06. That is also its band gap.", "The transition across r²SCAN's least direct gap, at Γ, is forbidden or nearly so: its Kane energy 2|p|²/m is under 0.01 eV. The first transition at that point whose mean Kane energy is 1 eV or more lies 0.41 eV higher.", "Direct absorption that is under 1 per μm, but can still matter in a thick piece, begins at the least direct gap of 2.75 eV.", "Some polarisation reaches 1 per μm at 3.07 eV, and at 4.25 eV all of them do, a spread of 1.18 eV. The first polarisation lies along b and the last nearly perpendicular to the bc plane, 90° apart.", "Up to 10 eV, the mean ε₂, smoothed by 0.1 eV, has 7 peaks, of which the lowest in energy and the most prominent are 3.7 at 3.5 eV, 4.8 at 5.2 eV, 5.3 at 6.6 eV and 5.1 at 7.7 eV.", "The mean index rises by 0.1293 from 656 to 486 nm, for an Abbe number of 9.8, which doesn't count, since the crystal absorbs at or near those wavelengths.", "Sunlight (AM1.5G) offers 3.6 mA/cm² above the band gap of 2.75 eV, of which a film 500 nm thick on a mirror, with no reflection at its front, absorbs 1.6. With only the radiative loss of a perfect absorber with that gap, a film's efficiency would be 3.6%."]}, "run_times": {"this_property": ["HSE06 single point with band energies (10 atoms, 48 k-points, bands at 3 k-points): 26 s on 16 vCPUs (Intel Xeon).", "r²SCAN single point with independent-particle optics (10 atoms, 72 k-points, 36-point k-mesh for the optics, 108 bands, k·p interpolation between the k-points): 81 s on 4 vCPUs (Intel Xeon).", "r²SCAN single point with independent-particle optics (10 atoms, 72 k-points, 1 k-point for the optics, 28 empty bands): 16 s on 4 vCPUs (Intel Xeon).", "Together these used 13 vCPU-minutes."]}}